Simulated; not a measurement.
{"formula": "Cs2KScCl6", "space_group": "Fm-3m", "property": "phonon spectrum", "method": {"name": "harmonic phonons by finite displacements in r²SCAN+rVV10", "program": "Our DFT code for the forces and phonopy 4.13 for the interpolation, with our own scripts for the force constants and sums", "known_error": "In our tests of r²SCAN, 11 of 136 crystals with a measured structure had an imaginary mode, and in 7 crystals whose lowest mode was at 20i to 73i cm⁻¹, VASP's lay within 9 cm⁻¹ of it."}, "notes": ["The force constants are from frozen waves at 6 distinct wavevectors, on a superlattice that is at least 21 Å across.", "The LO–TO splitting is from Born charges and ε∞ found by perturbation theory in our DFT code with r²SCAN.", "The optical frequencies at Γ are without the shift of the longitudinal modes.", "The zone's boundary is listed only where a wave doubles the cell.", "The dispersion's lines are in the reciprocal axes of the conventional cell, and run from Γ up to the wave that doubles the primitive cell. A point with * is interpolated, which is least sure for the lowest branches, and can make a real mode imaginary. At ζ = 0 the longitudinal modes have their shift for that direction.", "A negative frequency is an imaginary one.", "The remaining notes are on the crystal's structure and ground state.", "The gap of a halide in r²SCAN+rVV10 is typically 25 to 35% too narrow, by our tests."], "caution": "Some of these results are doubtful; see the notes after them.", "structure": {"cell": {"a": 10.805}, "sites": [["Cs", "8c", 0.25, 0.25, 0.25], ["K", "4a", 0, 0, 0], ["Sc", "4b", 0.5, 0.5, 0.5], ["Cl", "24e", 0.2708, 0, 0]], "relaxed_in": "r²SCAN+rVV10", "starting_structure": "a calculated one from the Materials Project"}, "values": {"has_imaginary_modes": true, "most_imaginary_frequency_cm-1": -24, "most_imaginary_at": "Γ", "highest_frequency_cm-1": 357, "optical_frequencies_at_gamma_cm-1": [-24, -24, -24, 40, 40, 40, 48, 48, 48, 80, 80, 80, 118, 118, 118, 134, 134, 134, 206, 206, 206, 239, 239, 304, 313, 313, 313], "highest_longitudinal_frequency_at_gamma_cm-1": 357, "frequencies_at_zone_boundary_cm-1": {"X": [-20, 32, 32, 35, 37, 37, 41, 41, 43, 43, 54, 56, 83, 83, 84, 121, 121, 126, 128, 128, 140, 205, 205, 208, 239, 262, 303, 313, 313, 320], "L": [17, 22, 22, 36, 36, 38, 38, 38, 46, 62, 62, 76, 81, 86, 86, 131, 131, 137, 140, 140, 149, 169, 169, 173, 254, 254, 306, 306, 313, 355]}, "dispersion_cm-1": {"(ζ, 0, 0)": {"ζ = 0": [-24, -24, -24, 0, 0, 0, 40, 40, 40, 48, 48, 64, 80, 80, 80, 118, 118, 134, 134, 134, 135, 206, 206, 206, 239, 239, 304, 313, 313, 357], "ζ = 1/2": [-22, 19, 19, 21, 21, 37, 40, 40, 42, 47, 47, 81, 81, 82, 85, 119, 119, 132, 132, 137, 144, 173, 206, 206, 239, 254, 307, 313, 313, 342], "ζ = 1": [-20, 32, 32, 35, 37, 37, 41, 41, 43, 43, 54, 56, 83, 83, 84, 121, 121, 126, 128, 128, 140, 205, 205, 208, 239, 262, 303, 313, 313, 320]}, "(ζ, ζ, 0)": {"ζ = 0": [-24, -24, -24, 0, 0, 0, 40, 40, 40, 48, 48, 64, 80, 80, 80, 118, 118, 134, 134, 134, 135, 206, 206, 206, 239, 239, 304, 313, 313, 357], "ζ = 1/2": [18, 21, 22, 29, 37, 38, 38, 40, 45, 48, 62, 79, 80, 83, 86, 120, 131, 134, 135, 140, 146, 169, 172, 206, 248, 254, 306, 310, 315, 345], "ζ = 1": [-20, 32, 32, 35, 37, 37, 41, 41, 43, 43, 54, 56, 83, 83, 84, 121, 121, 126, 128, 128, 140, 205, 205, 208, 239, 262, 303, 313, 313, 320]}, "(ζ, ζ, ζ)": {"ζ = 0": [-24, -24, -24, 0, 0, 0, 40, 40, 40, 48, 48, 64, 80, 80, 80, 118, 118, 134, 134, 134, 135, 206, 206, 206, 239, 239, 304, 313, 313, 357], "ζ = 1/4*": [-13, -6, -6, 27, 27, 35, 39, 39, 41, 55, 55, 70, 78, 83, 83, 125, 125, 133, 133, 135, 140, 189, 189, 192, 247, 247, 309, 310, 310, 355], "ζ = 1/2": [17, 22, 22, 36, 36, 38, 38, 38, 46, 62, 62, 76, 81, 86, 86, 131, 131, 137, 140, 140, 149, 169, 169, 173, 254, 254, 306, 306, 313, 355]}}, "density_of_states": {"bin_width_cm-1": 20, "percent_of_modes": [3, 18, 12, 6, 8, 1, 18, 2, 3, 5, 3, 0, 6, 0, 0, 10, 1, 2], "percent_imaginary": 2.1}, "mean_frequency_cm-1": null, "zero_point_energy_meV_per_atom": null, "vibrational_entropy_J_per_K_mol_atoms": null, "isochoric_heat_capacity_J_per_K_mol_atoms": null}, "ground_state": {"method": "r²SCAN+rVV10", "program": "our DFT code", "energy_above_hull_meV_per_atom": 0, "magnetic_order": "none"}, "repeats": [{"of": "harmonic phonons", "report": ["Where the record gives no value, any figure that this repeat has for it isn't a value either.", "VASP repeated the harmonic phonons with r²SCAN+rVV10, on our DFT code's structure, at all its wavevectors. The Born charges and ε∞ are our DFT code's.", "Stability of the harmonic phonons in r²SCAN+rVV10: there are imaginary modes at 3 of the 6 wavevectors that were calculated. The lowest mode is 23i cm⁻¹ at Γ. It has 100% of its kinetic energy on Cl. Cl moves furthest. So the crystal would distort at 0 K, unless zero-point motion prevents it. Heat can make such a structure stable, which harmonic phonons can't show.", "At Γ the optical modes are at 23i (×3), 40 (×3), 48 (×3), 80 (×3), 118 (×3), 134 (×3), 205 (×3), 238 (×2), 304 and 312 (×3) cm⁻¹. That is without the field of a longitudinal wave, with which the highest is 356 cm⁻¹. No mode elsewhere is higher.", "On the zone's boundary, where a wave doubles the cell, the lowest mode at each point is 19i cm⁻¹ at X and 17 cm⁻¹ at L.", "The following don't count as values, since they need every mode to be real. With every imaginary mode, which is 1.9% of all, taken as a real one of the same size, the sums over the zone give a mean frequency of 128 cm⁻¹, a zero-point energy of 23.8 meV per atom, and at 298 K an entropy of 46.3 and a heat capacity of 23.8 J/(K·mol of atoms). The lowest gap in the spectrum runs from 86 to 118 cm⁻¹.", "For this check both codes moved the atoms by about 0.025 Å, and not the first run's 0.003, so our test by energy that the electrons kept their state is looser. VASP's energy at rest isn't tested, since the codes' energies can't be compared.", "VASP repeated the forces on our DFT code's structure. VASP finds a mode of 23i cm⁻¹ at Γ, so it gives no value that needs every mode to be real."], "run_times": {"this_calculation": ["Our DFT code, r²SCAN+rVV10 single point, 4 runs (10 atoms, 4×4×4 k-mesh): 31 to 32 s each on 4 vCPUs (AMD EPYC), summing to 2.1 min.", "Our DFT code, r²SCAN+rVV10 single point, 20 runs: from 9 s (20 atoms, 32 k-points) to 31 s (40 atoms, 16 k-points) on 16 vCPUs (AMD EPYC), summing to 6.4 min.", "phonopy, phonon spectrum and thermal properties from given force constants (10 atoms): 3 s on 4 vCPUs (Intel Xeon)."]}}], "notes_on_the_results": {"notes": ["There are imaginary modes at 3 of the 6 wavevectors that were calculated. The lowest calculated mode is 24i cm⁻¹ at Γ. It has 100% of its kinetic energy on Cl. Cl moves furthest. So the crystal would probably distort at 0 K, unless zero-point motion prevents it. Heat can make such a structure stable, which harmonic phonons can't show.", "The sums over the modes don't count as values, since they need every mode to be real. With every imaginary mode, which is 2.1% of all, taken as a real one of the same size, the sums over the zone give a mean frequency of 128 cm⁻¹, a zero-point energy of 23.9 meV per atom, and at 298 K an entropy of 46.3 and a heat capacity of 23.8 J/(K·mol of atoms). The lowest gap in the spectrum runs from 86 to 118 cm⁻¹."]}, "run_times": {"this_property": ["Our DFT code, r²SCAN+rVV10 single point, 5 runs (10 atoms, 4×4×4 k-mesh): 11 to 27 s each on 4 vCPUs (AMD EPYC), summing to 1.9 min.", "Our DFT code, r²SCAN+rVV10 single point, 20 runs: from 13 s (20 atoms, 32 k-points) to 38 s (40 atoms, 16 k-points) on 16 vCPUs (AMD EPYC), summing to 6.6 min.", "Our DFT code, r²SCAN DFPT permittivity and Born charges with their ground state (10 atoms, 3×3×3 k-mesh, further k-points of its own for the field's response): 21 s on 4 vCPUs (AMD EPYC).", "phonopy, phonon spectrum and thermal properties from given force constants (10 atoms): 2 s on 4 vCPUs (Intel Xeon).", "phonopy, phonon density of states from given force constants (10 atoms): 2 s on 4 vCPUs (Intel Xeon).", "phonopy, phonon dispersion from given force constants (10 atoms): 2 s on 4 vCPUs (Intel Xeon).", "Together these used 1.9 vCPU-hours."]}}